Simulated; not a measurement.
{"formula": "U3CrSb5", "space_group": "P6_3/mcm", "property": "magnetic ground state among collinear orders", "method": {"name": "r²SCAN", "program": "dft", "known_error": "On compounds of Ce, Yb and the actinides in our tests, it told rightly whether a magnet has a net moment or is an antiferromagnet in 29 of 41, and gave moments to 30 of 43 that have no magnetic order. Its competing phases and elements may have used any of our builds. Put on one zero, their energies agreed within 0.13 meV per atom in nine of ten, but about one magnetic run in fifty ended in another state."}, "notes": ["The moments are spins alone, and a site's is that within a sphere whose radius is about 0.4 of its atom's shortest bond.", "A label such as Sb1 counts that element's sites, in the structure's order.", "The values with spin–orbit coupling rest on a further run, with no atom moved and the spins started along c. All the others leave it out. A small change in an actinide's spin doesn't show that the coupling matters little.", "The polarisation is averaged over about 0.1 eV.", "Moments that are too large can reverse the polarisation's sign, as they do in iron.", "A partly filled 5f shell has several states in r²SCAN, and a calculation can end in one that is up to 0.1 eV per atom above the lowest, with another gap and another ranking of the magnetic orders. In our tests, r²SCAN's volumes for metals with moments on uranium ran from 4% too small to 7% too large.", "The moments on uranium are the spins alone, without the orbital moment, which opposes the spin and is usually as large or larger. The real moments on uranium, and their order, may be quite different, and in many such metals they vanish.", "The fillings of the 5f orbitals in these states weren't compared, so some of the difference between them may not be a coupling of the spins.", "In our tests r²SCAN made most magnetic metals' net moments too large, a few by over half. A weak moment can be several times too large, and even a large one may not be real.", "DFT can miss strong correlation in the 5f bands of uranium, so the real states at the Fermi level may be quite different."], "caution": "Some of these results are doubtful; see the notes after them.", "structure": {"cell": {"a": 9.258, "c": 6.199}, "sites": [["U", "6g", 0.3867, 0, 0.25], ["Cr", "2b", 0, 0, 0], ["Sb", "4d", "1/3", "2/3", 0], ["Sb", "6g", 0.7431, 0, 0.25]], "relaxed_in": "r²SCAN", "starting_structure": "a calculated one from the Materials Project"}, "values": {"magnetic_order": "ferromagnetic", "kind_of_order_is_decided_in_this_method": true, "net_moment_μB_per_formula_unit": 10.99, "magnetisation_T": 0.56, "site_moments_μB": {"U": 2.47, "Cr": 3.53, "Sb1": -0.12, "Sb2": -0.16}, "spin_polarisation_at_fermi_level_percent": 70, "with_spin_orbit": {"sizes_of_spin_moments_μB": {"U": 2.29, "Cr": 3.57, "Sb": 0.13}, "net_spin_moment_μB_per_formula_unit": 10.62}, "without_it_on_the_same_k_points": {"sizes_of_spin_moments_μB": {"U": 2.47, "Cr": 3.53, "Sb": 0.15}, "net_spin_moment_μB_per_formula_unit": 10.97}, "list_of_orders": [{"order": "parallel spins", "energy_meV_per_magnetic_atom": 0}, {"order": "spins opposed in none of the Cr–Cr pairs at 3.08 Å, 2/3 of the U–U pairs at 3.74 Å and none of the Cr–U pairs at 3.90 Å", "energy_meV_per_magnetic_atom": 41}, {"order": "spins opposed in all of the Cr–Cr pairs at 3.08 Å, none of the U–U pairs at 3.74 Å and half of the Cr–U pairs at 3.90 Å", "energy_meV_per_magnetic_atom": 50}, {"order": "Cr opposed to U (spins opposed in none of the Cr–Cr pairs at 3.08 Å, none of the U–U pairs at 3.74 Å and all of the Cr–U pairs at 3.90 Å)", "energy_meV_per_magnetic_atom": 57}]}, "ground_state": {"method": "r²SCAN", "program": "dft", "energy_above_hull_meV_per_atom": 0}, "notes_on_the_results": {"notes": ["By their coarse meshes of k-points, the list's energies can be several meV off.", "This is the lowest state found from nine collinear starts. The list's distances and energies, per U or Cr atom, are from rougher runs with fewer k-points, on the structure relaxed from parallel spins. With the two compared states relaxed and with the full k-points, the best other state lies 37 meV per U or Cr atom higher. The list leaves out further states, from +59 up."]}}